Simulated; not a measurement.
{"formula": "PtCu", "space_group": "P-6m2", "property": "electric field gradients and quadrupole couplings", "method": {"name": "r²SCAN", "program": "dft", "known_error": "These runs use's own PAW data, which differ from the ground state's."}, "notes": ["The gradients are for atoms at rest. Vzz is the tensor's principal value of largest size. A coupling is the size of eQVzz/h, for the isotope's tabulated quadrupole moment Q (Stone, IAEA, INDC(NDS)-0833, 2021).", "Spin–orbit coupling is left out, which can move the gradients at and beside Pt. In our tests it moved some heavy elements' by next to nothing, and Bi's in Bi₂Se₃ by over half.", "We haven't compared a gradient at Pt with measurement, so the known error doesn't cover it."], "caution": "Some of these results are doubtful; see the notes after them.", "values": {"sites": {"Pt": {"Vzz_1e21_V_per_m2": 0.78, "asymmetry": 0.0, "Vzz_axis": "along c"}, "Cu": {"Vzz_1e21_V_per_m2": -2.65, "asymmetry": 0.0, "isotope": "63Cu", "quadrupole_coupling_size_MHz": 14.1, "highest_NQR_line_MHz": 7.05}}}, "structure": {"cell": {"a": 2.71, "c": 4.295}, "sites": [["Pt", "1a", 0, 0, 0], ["Cu", "1d", "1/3", "2/3", 0.5]], "relaxed_in": "r²SCAN", "starting_structure": "a calculated one from the Open Quantum Materials Database"}, "ground_state": {"method": "r²SCAN", "program": "dft", "energy_above_hull_meV_per_atom": 23, "magnetic_order": "none"}, "notes_on_the_results": {"notes": ["At Pt, a coarser mesh of k-points changes the gradient by 25%.", "By Löwdin's projections in the DFT code, Pt's d orbitals hold 9.07 electrons, and dxy + dx²−y² − (dxz + dyz)/2 − dz² is −0.27, with z along the axis of Vzz. These counts move charge from anions to cations, so they compare only between sites with like neighbours, and to about 0.03 electron. A positive imbalance makes Vzz more positive, but uneven p orbitals, which aren't counted, often outweigh it.", "The gradient at Pt is what is left of large parts that cancel.", "At Cu, a coarser mesh of k-points may change the gradient by up to a quarter, or by 0.04 × 10²¹ V/m² where it is small.", "The remaining notes are on the crystal's structure and ground state.", "The crystal lies 23 meV per atom above another structure of this formula, one from the Materials Project in space group R-3m."]}, "run_times": {"this_property": ["r²SCAN single point with electric field gradients (2 atoms, 43,706 k-points): 36 s on 4 vCPUs (Intel Xeon).", "r²SCAN single point with electric field gradients on a coarser k-mesh as a check (2 atoms, 17,100 k-points): 20 s on 4 vCPUs (Intel Xeon).", "r²SCAN single point (2 atoms, 9,216 k-points): 16 s on 4 vCPUs (Intel Xeon).", "Together these used 4.8 vCPU-minutes."]}}